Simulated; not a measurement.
{"formula": "C16H19IO3S", "space_group": "P-1", "property": "Bader charges", "method": {"name": "r²SCAN+rVV10, with Bader's analysis of the density", "program": "our DFT code", "known_error": "In our tests on over 100 crystals, our DFT code's and VASP's mean charges of an element differed by 0.01 e in the median, and by about 0.3 e at most, in perchlorates, where our DFT code's match a calculation with all the electrons."}, "notes": ["Sites are numbered by element in the order of the structure's list, and are given only where an element's atoms differ by 0.05 e or more.", "A Bader charge is not an oxidation state: in a salt it's usually smaller, and in an alloy it also counts how the atoms share the space.", "Our own script averages the atoms' charges, and gives any maximum of the density on a bond between two like atoms of a non-metal or metalloid to those atoms.", "The values leave out spin–orbit coupling.", "The remaining notes are on the crystal's structure and ground state.", "In a crystal of molecules, the gap in r²SCAN+rVV10 was typically 35 to 45% narrower than by G₀W₀ in our tests."], "values": {"mean_charges_e": {"C": 0.03, "H": 0.03, "O": -1.3, "S": 2.63, "I": 0.12}, "charges_of_unlike_sites_e": {"C1": 0.02, "C2": 0.5, "C3": 0.0, "C4": 0.0, "C5": 0.01, "C6": 0.43, "C7": -0.19, "C8": -0.27, "C9": 0.0, "C10": 0.06, "C11": 0.03, "C12": 0.02, "C13": -0.12, "C14": 0.0, "C15": 0.03, "C16": 0.01, "H1": -0.01, "H2": 0.08, "H3": 0.02, "H4": 0.01, "H5": 0.04, "H6": 0.02, "H7": 0.05, "H8": -0.01, "H9": 0.04, "H10": 0.09, "H11": 0.01, "H12": 0.09, "H13": -0.01, "H14": 0.06, "H15": 0.02, "H16": 0.02, "H17": 0.02, "H18": 0.05, "H19": 0.02, "O1": -1.15, "O2": -1.38, "O3": -1.38}, "mean_basin_volumes_Å3": {"C": 9.2, "H": 6.8, "O": 16.9, "S": 6.8, "I": 42.4}}, "structure": {"cell": {"a": 6.702, "b": 8.43, "c": 14.056, "alpha": 102.81, "beta": 99.87, "gamma": 90.95}, "sites": [["C", "2i", 0.0385, 0.213, 0.4225], ["C", "2i", 0.0542, 0.3589, 0.8017], ["C", "2i", 0.0758, 0.2618, 0.1061], ["C", "2i", 0.0873, 0.7506, 0.0906], ["C", "2i", 0.0878, 0.0347, 0.3894], ["C", "2i", 0.0995, 0.3299, 0.9556], ["C", "2i", 0.1134, 0.7302, 0.1911], ["C", "2i", 0.1128, 0.8181, 0.9384], ["C", "2i", 0.12, 0.4211, 0.7215], ["C", "2i", 0.1895, 0.3388, 0.0532], ["C", "2i", 0.1986, 0.8271, 0.0365], ["C", "2i", 0.2281, 0.3192, 0.477], ["C", "2i", 0.254, 0.0223, 0.3267], ["C", "2i", 0.3935, 0.4216, 0.0965], ["C", "2i", 0.3944, 0.3034, 0.4144], ["C", "2i", 0.4455, 0.1258, 0.3824], ["H", "2i", 0.0287, 0.7427, 0.6428], ["H", "2i", 0.0042, 0.3924, 0.6549], ["H", "2i", 0.0486, 0.0394, 0.652], ["H", "2i", 0.0769, 0.7787, 0.5303], ["H", "2i", 0.1364, 0.2659, 0.1833], ["H", "2i", 0.1429, 0.9861, 0.4545], ["H", "2i", 0.1509, 0.5532, 0.7453], ["H", "2i", 0.1901, 0.4466, 0.498], ["H", "2i", 0.1989, 0.0594, 0.2571], ["H", "2i", 0.2618, 0.3674, 0.7064], ["H", "2i", 0.2871, 0.2817, 0.5458], ["H", "2i", 0.3443, 0.8899, 0.0695], ["H", "2i", 0.3462, 0.3532, 0.3487], ["H", "2i", 0.4015, 0.5458, 0.086], ["H", "2i", 0.4315, 0.4262, 0.1757], ["H", "2i", 0.4382, 0.885, 0.6639], ["H", "2i", 0.4685, 0.6255, 0.5437], ["H", "2i", 0.5104, 0.3569, 0.0606], ["H", "2i", 0.507, 0.0817, 0.4486], ["O", "2i", 0.1839, 0.396, 0.8901], ["O", "2i", 0.3262, 0.7318, 0.3655], ["O", "2i", 0.4934, 0.8181, 0.2387], ["S", "2i", 0.3161, 0.8144, 0.2849], ["I", "2i", 0.2729, 0.9331, 0.8535]], "relaxed_in": "r²SCAN+rVV10", "starting_structure": "a measured one from the Crystallography Open Database"}, "ground_state": {"method": "r²SCAN+rVV10", "program": "our DFT code", "energy_above_hull_meV_per_atom": 161, "magnetic_order": "none"}, "run_times": {"this_property": ["Our DFT code, r²SCAN+rVV10 single point with Bader charges (80 atoms, 60 k-points): 60 s on 16 vCPUs (Intel Xeon)."]}}